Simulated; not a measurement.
{"material": "amorphous Ge₃₅Te₆₅", "family": "selector and phase-change alloys", "design": {"base": "Te", "second": "Ge", "second_percent": 35, "third": null, "third_percent": 0, "fourth": null, "fourth_percent": 0}, "nominal_atomic_percent": {"Ge": 35.0, "Te": 65.0}, "method": "One cell of this glass, which learned potentials quenched from the melt and DFT then relaxed. One cell's values scatter about the glass's. The melts were cooled under a load, which was chosen to bring six trial glasses near their measured densities. So fast a quench leaves more disorder than a real glass has, and the composition may really crystallise or unmix. VASP then calculated the cells in r²SCAN+rVV10 at one k-point, without spin. A learned potential proposes how the ions follow a strain or a field, and directions in which it slides are pinned. That can leave one cell's modulus a fifth too high. The moduli are Voigt's averages, an upper bound. Neighbours are counted within 0.4 Å of the sum of their covalent radii but not across four-membered rings, and their means are over the atoms. The mean bond length averages each kind of bond's median. The formation energy is from the elements' crystals and molecules, with no correction. The electrons' responses are plain r²SCAN's. The spectrum is of independent electrons on a finer mesh, with the empty bands raised by HSE06's shift. Tauc's line is fitted where α is 100,000 to 400,000 per cm. The index is at 1550 nm, from that spectrum alone. The index leaves out the defects' absorption, below the Tauc gap or under 0.25 eV in r²SCAN. A nearly gapless cell's index can be a fifth from the others'.", "check_against_measurements": {"summary": "Against measurements on chalcogenide films and glasses, this method's mean error, and its root-mean-square error in a change, were: density 3% low and 4% (32 cases, and 1 with no value); Young's modulus 14% low and 20% (32 cases); index 7% high and 11% (18 cases); dielectric constant κ 4% high and 24% (8 cases, and 2 with no value); Tauc gap 22% low and 29% (27 cases). Over amorphous materials of all sorts, they were 1% high and 2% for 50 bond lengths, and 1% high and 13% for 53 coordination numbers. Between like materials the Tauc gap did no better than predicting no change. There were too few cases to judge dielectric constant κ. No formation energy or thermal conductivity was compared.", "properties": {"density": {"bar": "met", "least_change_taken_as_resolved": "10%"}, "Young's modulus": {"bar": "missed, with an error in a change of 20%, against a bar of 13% and 44% for predicting no change", "least_change_taken_as_resolved": "22%"}, "refractive index": {"bar": "missed, with an error in a change of 11%, against a bar of 3.5% and 22% for predicting no change", "least_change_taken_as_resolved": "13%"}, "mean bond length": {"bar": "missed, with an error in a change of 2.7% among films, against a bar of 2% and 22% for predicting no change", "least_change_taken_as_resolved": "4%"}, "mean coordination number": {"bar": "missed, with an error in a change of 13% (15% among films), against a bar of 10% and 69% for predicting no change", "least_change_taken_as_resolved": "17%"}}, "failed": {"Tauc gap, between like materials": "an error in a change of 29%, against a bar of 9% and 24% for predicting no change"}}, "atoms_in_the_cell": {"Ge": 35, "Te": 65}, "density_g_per_cm3": 5.351, "youngs_modulus_gpa": 22.811, "mean_coordination": 2.74, "mean_bond_length_angstrom": 2.652, "formation_energy_ev_per_atom": 0.056, "static_dielectric_constant": 23.007, "refractive_index": 4.39, "tauc_gap_ev": 0.511, "bulk_modulus_gpa": 17.349, "shear_modulus_gpa": 8.905, "electronic_dielectric_constant": 14.652, "hse06_gap_between_levels_at_gamma_ev": 0.86, "failures": [], "structure_from_the_learned_potential": {"cubic_cell_side_angstrom": 14.791, "positions_angstrom": {"Ge": [[7.858, 1.266, 5.952], [7.575, 13.237, 9.028], [8.843, 7.351, 7.394], [10.417, 10.694, 7.335], [6.412, 4.688, 7.167], [4.228, 0.351, 14.189], [7.068, 10.518, 14.301], [2.734, 5.838, 8.333], [14.537, 3.21, 0.93], [14.045, 1.15, 4.039], [12.343, 4.072, 10.139], [2.863, 2.199, 3.053], [0.396, 5.211, 7.74], [13.479, 0.528, 10.074], [11.776, 12.289, 8.67], [13.716, 12.132, 3.614], [5.705, 12.556, 7.477], [5.901, 12.748, 11.425], [4.209, 7.912, 13.743], [9.359, 0.999, 2.045], [10.046, 5.719, 13.163], [11.382, 12.997, 12.321], [0.109, 8.479, 0.055], [3.692, 6.122, 12.094], [0.056, 2.755, 7.731], [0.347, 12.205, 10.538], [2.536, 9.566, 6.154], [7.36, 7.009, 1.042], [5.679, 8.394, 7.363], [12.414, 8.909, 14.762], [5.424, 1.054, 5.402], [11.117, 2.152, 13.561], [7.779, 0.071, 13.735], [6.253, 14.561, 1.211], [1.858, 3.183, 14.38]], "Te": [[2.807, 12.81, 10.328], [7.416, 2.343, 0.976], [10.193, 6.592, 4.234], [8.646, 9.285, 1.184], [11.272, 8.289, 7.776], [0.7, 0.732, 1.875], [9.125, 1.631, 12.043], [7.879, 2.593, 8.193], [6.972, 7.051, 9.247], [7.466, 5.868, 13.49], [14.025, 13.666, 12.368], [5.339, 4.258, 11.358], [2.303, 10.889, 2.445], [4.687, 3.503, 5.197], [4.42, 14.627, 3.314], [13.821, 6.164, 9.727], [11.554, 11.319, 0.477], [4.215, 14.727, 7.426], [1.315, 12.252, 4.676], [5.781, 0.672, 11.992], [1.207, 1.826, 9.824], [10.947, 4.227, 0.273], [14.18, 5.995, 14.459], [0.662, 4.482, 3.129], [3.922, 12.458, 13.372], [2.921, 7.662, 10.164], [0.187, 8.837, 7.585], [9.924, 4.926, 10.642], [8.451, 13.425, 2.357], [12.206, 14.102, 4.426], [11.678, 10.702, 10.779], [5.274, 11.675, 0.964], [4.152, 3.221, 0.8], [1.046, 1.172, 5.914], [12.248, 2.534, 8.002], [1.916, 0.946, 13.093], [7.378, 8.411, 5.408], [4.779, 7.336, 1.409], [5.006, 9.975, 4.21], [4.197, 10.436, 8.278], [0.848, 8.51, 2.604], [11.608, 0.501, 0.708], [8.297, 12.188, 12.724], [1.435, 4.935, 12.459], [9.77, 2.258, 4.354], [10.59, 14.245, 9.949], [12.573, 9.865, 4.234], [11.175, 7.992, 12.642], [12.331, 7.017, 1.743], [2.089, 9.456, 13.466], [14.301, 9.812, 11.168], [9.455, 4.968, 6.452], [8.4, 10.689, 8.962], [6.618, 12.116, 5.064], [3.74, 6.956, 6.192], [14.255, 12.909, 8.162], [13.285, 2.549, 12.109], [10.158, 11.045, 4.749], [8.847, 13.795, 6.633], [14.625, 6.806, 5.758], [8.175, 5.267, 2.818], [5.944, 9.256, 12.34], [4.273, 3.742, 8.779], [14.119, 12.185, 1.008], [12.982, 3.551, 4.049]]}}, "structure_relaxed_by_dft": {"cubic_cell_side_angstrom": 14.982, "positions_angstrom": {"Ge": [[7.818, 1.23, 6.113], [7.549, 13.23, 9.083], [9.154, 7.612, 7.43], [10.601, 10.908, 7.588], [6.73, 4.9, 7.11], [4.858, 0.035, 14.039], [7.268, 10.602, 14.53], [2.82, 5.854, 8.254], [14.675, 3.157, 0.961], [13.984, 1.015, 4.108], [12.59, 4.06, 10.266], [2.444, 2.169, 3.587], [0.451, 5.259, 7.679], [13.805, 0.625, 10.247], [11.918, 12.582, 8.907], [13.722, 12.343, 3.641], [5.673, 12.575, 7.577], [6.377, 12.816, 11.477], [4.446, 7.958, 13.689], [8.999, 1.396, 2.07], [10.305, 5.776, 13.274], [11.828, 13.416, 12.585], [0.286, 8.71, 14.973], [3.877, 6.131, 12.08], [0.04, 2.794, 7.74], [0.491, 12.381, 10.565], [2.583, 9.646, 6.213], [7.557, 6.974, 0.935], [5.854, 8.426, 7.345], [12.704, 8.973, 14.903], [5.349, 0.918, 5.585], [11.048, 2.29, 13.533], [8.324, 14.979, 14.24], [5.793, 0.309, 1.455], [1.997, 3.237, 14.817]], "Te": [[2.946, 12.935, 10.371], [6.79, 2.749, 1.234], [10.361, 6.57, 4.137], [8.866, 9.236, 1.154], [11.551, 8.553, 8.138], [0.532, 0.695, 1.967], [8.84, 1.736, 12.214], [7.878, 2.684, 8.267], [7.158, 6.941, 9.167], [7.712, 5.761, 13.62], [14.52, 13.949, 12.433], [5.441, 4.221, 11.351], [2.235, 11.461, 2.343], [4.569, 3.39, 5.408], [4.157, 14.788, 3.439], [14.084, 6.127, 9.755], [11.616, 11.298, 0.46], [4.064, 14.682, 7.566], [1.168, 12.502, 4.677], [5.956, 0.492, 11.662], [1.243, 1.981, 9.858], [11.268, 4.301, 0.201], [14.655, 6.155, 14.742], [0.388, 4.43, 3.267], [4.178, 12.52, 13.565], [2.866, 7.604, 10.17], [0.262, 8.939, 7.635], [10.163, 4.875, 10.774], [7.902, 13.999, 2.35], [12.113, 14.207, 4.532], [11.945, 11.058, 11.118], [5.288, 11.516, 0.986], [3.777, 3.724, 1.65], [0.8, 0.969, 6.031], [12.436, 2.496, 8.158], [2.418, 0.897, 13.766], [7.554, 8.503, 5.386], [4.99, 7.384, 1.177], [5.131, 10.054, 4.289], [4.314, 10.404, 8.397], [1.083, 8.948, 2.521], [10.903, 0.308, 0.34], [8.613, 12.43, 13.087], [1.671, 4.931, 12.777], [9.606, 2.34, 4.459], [10.755, 14.522, 10.266], [12.682, 10.056, 4.336], [11.447, 8.053, 12.771], [12.769, 7.152, 1.767], [2.299, 9.501, 13.418], [14.504, 10.032, 11.293], [9.96, 5.258, 6.536], [8.508, 10.745, 9.109], [6.673, 12.199, 5.206], [3.853, 7.073, 6.133], [14.389, 13.095, 8.264], [13.442, 2.522, 12.314], [10.266, 11.147, 4.982], [8.987, 14.042, 6.89], [14.888, 6.949, 5.74], [8.156, 5.316, 2.892], [6.325, 9.32, 12.457], [4.522, 3.827, 8.582], [13.989, 12.528, 0.992], [12.914, 3.399, 4.157]]}}, "run_times": ["melt and quench on a learned NEP in LAMMPS, and an anneal on PET-MAD-S 1.6, 6 runs (100 atoms): 810 to 1,390 s each on 4 vCPUs (AMD EPYC, Intel Xeon).", "r²SCAN+rVV10 relaxation in VASP, 6 runs (100 atoms): 586 to 3,121 s each on 16 vCPUs (AMD EPYC, Intel Xeon).", "r²SCAN response to a field in VASP, 3 runs (100 atoms): 1,587 to 6,678 s each on 16 vCPUs (AMD EPYC, Intel Xeon).", "r²SCAN+rVV10 force constants in VASP, 3 runs (100 atoms): 569 to 1,177 s each on 16 vCPUs (AMD EPYC, Intel Xeon).", "r²SCAN+rVV10 elastic constants in VASP, 6 runs (100 atoms): 760 to 1,649 s each on 16 vCPUs (AMD EPYC, Intel Xeon).", "HSE06 levels in VASP, 4 runs (100 atoms): 173 to 236 s each on 16 vCPUs (AMD EPYC, Intel Xeon).", "r²SCAN optical spectrum in VASP, 4 runs (100 atoms): 423 to 481 s each on 16 vCPUs (AMD EPYC, Intel Xeon).", "r²SCAN response to a field in VASP, with no result: 64 s on 16 vCPUs (Intel Xeon)."]}